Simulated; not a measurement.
{"formula": "ZnSnP2", "space_group": "I-42d", "property": "a calculation that gave no result", "of": {"calculation": "a search for hops in a learned potential", "settings": {"ion": "P", "by": "interstitial"}}, "method": {"name": "a search for hops in a learned potential, for the crystal as relaxed in r²SCAN", "program": "UPET 0.3.1, and the DFT code"}, "notes": ["The remaining notes are on the crystal's structure and ground state.", "The gap in r²SCAN is typically 20 to 30% too narrow, by our tests."], "caution": "Some of these results are doubtful; see the notes after them.", "structure": {"cell": {"a": 5.651, "c": 11.324}, "sites": [["Zn", "4a", 0, 0, 0], ["Sn", "4b", 0, 0, 0.5], ["P", "8d", 0.2283, 0.25, 0.125]], "relaxed_in": "r²SCAN", "starting_structure": "a calculated one from the Materials Project"}, "ground_state": {"method": "r²SCAN", "program": "dft", "energy_above_hull_meV_per_atom": 0, "magnetic_order": "none"}, "notes_on_the_results": {"notes": ["No barrier is given for interstitial P, since the search in the learned potential failed to reach the saddle of a hop that may decide the barrier, and a second search, in PET-OMat, gave no sound path either. So DFT had no sound path to calculate. The search ran in the learned potential PET-MAD, in a supercell of 64 atoms that repeats every 11.3 Å, with the crystal's lattice held. The interstitial and its saddles were then relaxed again in a cell of 320 atoms (21.1 Å), whose energies are given. The potential has no notion of charge. The interstitial can rest in several forms. Form A is a pair of P atoms 2.10 Å apart that share one P site. Form B, which is 0.10 eV higher, is at (0.21, 0.40, 0.31), with 1 Zn at 2.24 Å, 2 Sn at 2.99 to 3.30 Å and 2 P at 2.19 to 2.24 Å. Form C, which is 0.24 eV higher, is a pair of P atoms 2.11 Å apart that share one P site. Form D, which is 0.21 eV higher, is at (0.80, 0.11, 0.05), with 1 Zn at 2.23 Å, 2 Sn at 2.97 to 3.08 Å and 2 P at 2.20 to 2.24 Å. Energies are counted from the interstitial's lowest form. The interstitial's lowest hops are one from form A to form C, of 1.84 Å, with its saddle at 0.46 eV; one from form C to form C, in which 2 atoms move together, by 1.62 and 1.62 Å, at 0.55 eV; one from form B to form B, of 1.63 Å in the ac plane, at 0.60 eV; one from form B to form D, of 1.67 Å along ⟨201⟩, at 0.63 eV; one from form B to form C, in which 2 atoms move together, by 1.74 and 1.45 Å, at 0.64 eV. Of 18 candidate hops, 9 were followed to a saddle, and 3 of those proved to be several hops in a row. As the potential relaxes them, without DFT, the hops that it followed to a saddle cross the crystal in all three directions at 0.65 eV, which is at best an upper limit. That figure doesn't count as a value. Halfway along, and roughly relaxed by the potential in the smaller cell, 2 hops whose saddles weren't reached lie at 0.50 eV and 0.50 eV. The search broke down there, so that is no result. Their bands had their highest images at 10.88 eV and 23.17 eV when given up, which is no result either. The search was then repeated with PET-OMat as the potential. As the potential relaxes them, without DFT, the hops that it followed to a saddle cross the crystal in all three directions at 0.45 eV, which is at best an upper limit. That figure doesn't count as a value. Halfway along, and roughly relaxed by the potential in the smaller cell, 2 hops whose saddles weren't reached lie at 0.41 eV and 0.46 eV. The search broke down there, so that is no result. One of their bands had its highest image at 5.58 eV when given up, which is no result either. Every barrier, place, length and energy here, but the perfect crystal's, comes from structures that the learned potential relaxed and DFT didn't. Fixed settings of the search for hops, unless a run says otherwise: BFGS relaxes the defect's forms to 0.015 eV/Å or for 150 steps, whichever comes first. A band starts with 5 to 9 images between its ends, and has springs of 1 eV/Å² and the improved tangent. FIRE moves it to 0.3 eV/Å or for 25 steps, and then, with its top image climbing and looser limits for the others, to 0.04 eV/Å or for 80 steps. A band that passes a resting place is split there. A top image that hasn't settled is then moved on its own, by BFGS. A hop is given up if its ends relax to other places, if over 0.12 eV/Å is left on its top image, or if an atom jumps over 2.2 Å between images. In a larger cell BFGS relaxes each form and saddle to 0.01 eV/Å or for 110 steps, with a saddle kept from moving along its band. Any band still running 120 minutes into the search is stopped, and so is any relaxation at 180 minutes. Within one search, any second potential only recalculates the energies, with no atom moved, and its figures aren't given here.", "In hindsight, the atoms don't move in step in the hop whose moves are 1.74 and 1.45 Å, though they're said to move together. At the top of its path, at least one of them has under a third of the fastest one's pace, for the length of its move."]}, "run_times": {"this_calculation": ["The learned potential PET-MAD, relaxations and nudged elastic bands for an interstitial's hops (65 atoms, at least 9 paths, minima and saddles relaxed again with 321 atoms): 33 min on 16 vCPUs (Intel Xeon).", "The learned potential PET-OMat, relaxations and nudged elastic bands for an interstitial's hops (65 atoms, at least 12 paths, minima and saddles relaxed again with 321 atoms): 23 min on 16 vCPUs (AMD EPYC).", "Together these used 15 vCPU-hours."]}}